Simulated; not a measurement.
{"formula": "FrNiInF6", "space_group": "Imma", "property": "band gap", "method": {"name": "HSE06, without phonons or spin–orbit coupling, but for the values that name the coupling", "program": "dft", "known_error": "In our tests on 44 magnetic insulators of 3d metals, HSE06 missed the measured gap, mostly an edge of absorption, by 0.7 eV on average, and was usually too wide."}, "notes": ["Excitations within a partly filled d shell can absorb light far below this gap.", "That is with the moments along c, and is only an estimate, since a magnet's band edges may be other states in the two methods.", "The remaining notes are on the crystal's structure and ground state.", "Nearly all the compounds of Fr from which the hull is built are copies of like elements' compounds, so a missing competing phase is likelier than usual.", "r²SCAN+U can choose the wrong magnetic order, or give one to a crystal that really has none."], "values": {"band_gap_eV": 4.73, "gap_type": "direct", "valence_top_at": "Γ", "conduction_bottom_at": "Γ", "least_direct_gap_eV": 4.73, "band_gap_with_spin_orbit_eV": 4.69, "sizes_of_the_largest_moments_within_atomic_spheres_μB": {"Ni": 1.75}}, "structure": {"cell": {"a": 7.466, "b": 7.745, "c": 10.658}, "sites": [["Fr", "4e", 0, 0.25, 0.601], ["Ni", "4c", 0.25, 0.25, 0.25], ["In", "4a", 0, 0, 0], ["F", "4e", 0, 0.25, 0.3081], ["F", "4e", 0, 0.25, 0.9203], ["F", "16j", 0.2034, 0.0628, 0.1219]], "relaxed_in": "r²SCAN+U (U = 2.4 eV on Ni)", "starting_structure": "a guess, made by putting other elements into another crystal's structure, with its cell estimated from like compounds, by learned potentials and a fit to DFT's volumes"}, "ground_state": {"method": "r²SCAN+U", "program": "dft", "energy_above_hull_meV_per_atom": 0, "band_gap_eV": 3.79, "band_gap_with_spin_orbit_eV": 3.75, "magnetic_order": "antiferromagnetic"}, "notes_on_the_results": {"notes": ["The gap with spin–orbit coupling is HSE06's, less the 0.04 eV that the coupling takes from the gap in r²SCAN+U on this structure."]}, "run_times": {"this_property": ["HSE06 single point with band energies (18 atoms, 16 k-points, bands at 2 k-points, spin-polarised): 33 s on 32 vCPUs (Intel Xeon)."]}}